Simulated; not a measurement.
{"formula": "Co23B6", "space_group": "Fm-3m", "property": "lattice thermal conductivity", "of": {"temperature_K": 600}, "method": {"name": "the phonons' Boltzmann equation with three-phonon, four-phonon and isotope scattering but none by electrons or spins, and wave-like tunnelling between branches, on forces from r²SCAN", "program": "The DFT code, phono3py 4.13 and FourPhonon 1.3, with our own scripts for the force constants", "known_error": "In our test on six metals, against the lattice's part in published calculations that have the electrons' scattering, three came within 15% and three were about 2 to 4 times too high, and four carbides and nitrides that we checked for their high values were 4 to 9 times too high."}, "notes": ["The conductivity is a mean over directions, for the perfect lattice as it is at 0 K, whether or not that survives to this temperature.", "The force constants were fitted to the forces in 28 randomly displaced supercells, without the long-range forces of Born charges, which need a gap.", "The forces are those of the ferromagnetic state that was calculated, at 0 K. Heat that the spins carry is left out, and so is their scattering of phonons. That scattering would lower the lattice's part, above all where the spins are disordered.", "In r²SCAN the crystal has no gap, or one of under 0.1 eV. Heat that electrons carry, which is most of a good metal's, is left out, and so is their scattering of phonons. In our test, InAs, InSb and black phosphorus, whose calculated gaps are under 0.1 eV, came within 13% of their measured conductivities. Cu, TiC and θ-TaN came within 15% of the lattice's part in published calculations that have that scattering, but W was 4 times as high. Al was about 2 to 3.5 times as high as published even without it. TiN, HfN, TaC and NbC, which were checked for their high values, were 4 to 9 times as high as published lattice parts.", "The strongest bonds set the cubic forces' share, which says little of a loosely held atom.", "The carriers' medians are weighted by the heat that each mode carries, and that of the free path needn't be the product of the other two. These medians follow whichever modes still carry the heat, so more scattering can raise them.", "Branches are counted from the lowest at each wavevector.", "The phonons' mesh has 125 wavevectors, and a listed mode's share of the heat is that of all its equivalent wavevectors together. The modes nearest Γ also stand for the longer waves that the mesh misses, so their shares, and those of the lowest frequencies, depend on the mesh.", "Tunnelling between branches is in the conductivity, and is left out of the shares of the heat and of the medians. Tunnelling isn't calculated again for any figure in grains, with one isotope or without four-phonon scattering.", "The grains' walls are taken to scatter every phonon.", "The heat capacity and the diffusivity too are the vibrations' alone.", "The supercells' electrons are smeared by 0.2 eV, which weakens any anomaly that comes from the Fermi surface.", "Wavevectors q are in the reciprocal axes of the conventional cell.", "The remaining notes are on the crystal's structure and ground state.", "r²SCAN puts the magnetic metals Cr, Fe and Co too low in energy beside many of their compounds, so one that has been made can seem unstable, most of all where that element is among its competing phases.", "r²SCAN can give a metal moments that are too large, or that the real one lacks, and can choose the wrong order."], "values": {"conductivity_W_per_m_K": 3.2, "isotopically_pure_conductivity_W_per_m_K": 3.2, "conductivity_in_100_nm_grains_W_per_m_K": 2.7, "lattice_thermal_diffusivity_mm2_per_s": 0.77, "isochoric_heat_capacity_MJ_per_m3_K": 4.12, "heat_carriers": {"median_free_path_nm": 14, "median_speed_km_per_s": 3.0, "median_lifetime_ps": 4.8, "percent_of_heat_capacity_that_carries_half_the_heat": 0.52}, "frequency_below_which_heat_is_carried_cm-1": {"50%": 72, "90%": 176}, "percent_of_heat_by_frequency_cm-1": {"0 to 50": 24, "50 to 75": 33, "75 to 100": 17, "100 to 125": 9, "125 to 150": 5, "150 to 175": 2, "175 to 200": 2, "200 to 225": 4, "over 225": 5}, "percent_of_heat_by_branch": {"1": 24, "2": 22, "3": 27, "4": 1, "5": 0, "6": 2, "7 to 87": 23}, "modes_that_carry_the_most_heat": [{"branch": 3, "at": "q = (1/5, 1/5, 1/5)", "equivalent_wavevectors": 8, "frequency_cm-1": 73, "speed_km_per_s": 6.2, "lifetime_ps": 7.0, "percent_of_heat": 17.1}, {"branch": 3, "at": "q = (2/5, 0, 0)", "equivalent_wavevectors": 6, "frequency_cm-1": 77, "speed_km_per_s": 5.6, "lifetime_ps": 6.0, "percent_of_heat": 8.4}, {"branch": 2, "at": "q = (1/5, 1/5, 1/5)", "equivalent_wavevectors": 8, "frequency_cm-1": 34, "speed_km_per_s": 3.0, "lifetime_ps": 11, "percent_of_heat": 6.2}, {"branch": 1, "at": "q = (1/5, 1/5, 1/5)", "equivalent_wavevectors": 8, "frequency_cm-1": 34, "speed_km_per_s": 3.0, "lifetime_ps": 11, "percent_of_heat": 6.2}, {"branch": 1, "at": "q = (3/5, 1/5, 1/5)", "equivalent_wavevectors": 24, "frequency_cm-1": 66, "speed_km_per_s": 3.1, "lifetime_ps": 4.4, "percent_of_heat": 5.5}, {"branch": 1, "at": "q = (2/5, 0, 0)", "equivalent_wavevectors": 6, "frequency_cm-1": 46, "speed_km_per_s": 3.4, "lifetime_ps": 8.7, "percent_of_heat": 4.5}, {"branch": 2, "at": "q = (2/5, 0, 0)", "equivalent_wavevectors": 6, "frequency_cm-1": 46, "speed_km_per_s": 3.4, "lifetime_ps": 8.7, "percent_of_heat": 4.5}, {"branch": 2, "at": "q = (2/5, 2/5, 0)", "equivalent_wavevectors": 12, "frequency_cm-1": 64, "speed_km_per_s": 3.2, "lifetime_ps": 5.4, "percent_of_heat": 4.0}], "heat_capacity_weighted_anharmonic_linewidth_percent_of_frequency": 2.2, "cubic_forces_at_classical_thermal_displacements_percent_of_harmonic": 23, "four_phonon_percent_of_heat_carrying_phonons_scattering": 9, "tunnelling_percent_of_conductivity": 15}, "structure": {"cell": {"a": 10.373}, "sites": [["Co", "4a", 0, 0, 0], ["Co", "8c", 0.25, 0.25, 0.25], ["Co", "32f", 0.3798, 0.3798, 0.3798], ["Co", "48h", 0, 0.1706, 0.1706], ["B", "24e", 0.2759, 0, 0]], "relaxed_in": "r²SCAN", "starting_structure": "a measured one from the Crystallography Open Database"}, "ground_state": {"method": "r²SCAN", "program": "dft", "energy_above_hull_meV_per_atom": 34, "magnetic_order": "ferromagnetic"}, "notes_on_the_results": {"notes": ["The conductivity would be 9% higher without four-phonon scattering, and unchanged in the relaxation-time approximation.", "Our own correction for the longest sound waves, which phono3py's mesh samples poorly, gives 18% of the conductivity.", "A separate calculation of its harmonic spectrum, by frozen waves, found no imaginary mode at its own wavevectors."]}, "run_times": {"this_property": ["Drawing of randomly displaced supercells: 2 s on 4 vCPUs (AMD EPYC).", "r²SCAN single point, 28 runs (spin-polarised): from 3.4 min (87 atoms, 32 k-points) to 39 min (145 atoms, 24 k-points) on 16 vCPUs, summing to 3.6 h.", "r²SCAN single point, 4 runs (spin-polarised): from 6.2 min (116 atoms, 32 k-points) to 12 min (145 atoms, 50 k-points) on 32 vCPUs (AMD EPYC), summing to 34 min.", "phono3py and FourPhonon, phonon Boltzmann transport with three-phonon scattering and randomly sampled four-phonon processes, after a fit of force constants to given forces (29 atoms, 125 three-phonon q-points): 73 s on 16 vCPUs (AMD EPYC).", "Together these used 76 vCPU-hours."]}}